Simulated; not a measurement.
{"formula": "Y6P2Se3S", "space_group": "C2/m", "property": "plasma frequency and Fermi velocity", "method": {"name": "r²SCAN", "program": "The DFT code and BoltzTraP2 26.3.1", "known_error": "In our tests on 28 metals, its plasma frequencies missed the measured ones by 13% in the median and were mostly too high, most of all in the magnets Fe and FeSn, at 1.7 and 2.6 times the measured."}, "notes": ["BoltzTraP2 interpolated the bands from 4521 irreducible k-points. The sums over the Fermi surface are at 300 K, without spin–orbit coupling. The plasma frequency is Drude's, unscreened. All electrons are taken to have one mean free path λ, which isn't calculated. Correlations that make electrons heavier are left out."], "values": {"plasma_frequency_eV": 3.71, "rms_fermi_velocity_1e5_m_per_s": 6.15, "resistivity_times_mean_free_path_1e-16_ohm_m2": 23.3, "lowest_plasma_frequency_eV": 3.05, "highest_plasma_frequency_eV": 4.14, "resistivity_times_mean_free_path_along_best_axis_1e-16_ohm_m2": 19.4, "resistivity_times_mean_free_path_along_worst_axis_1e-16_ohm_m2": 31.9}, "structure": {"cell": {"a": 17.652, "b": 4.007, "c": 8.115, "beta": 104.4}, "sites": [["Y", "4i", 0.1639, 0, 0.599], ["Y", "4i", 0.1724, 0, 0.0704], ["Y", "4i", 0.4935, 0, 0.2597], ["P", "4i", 0.3339, 0, 0.168], ["Se", "2a", 0, 0, 0], ["Se", "4i", 0.3348, 0, 0.6661], ["S", "2c", 0, 0, 0.5]], "relaxed_in": "r²SCAN", "starting_structure": "a calculated one from the Alexandria database"}, "ground_state": {"method": "r²SCAN", "program": "dft", "energy_above_hull_meV_per_atom": 3, "magnetic_order": "none"}, "notes_on_the_results": {"notes": ["The plasma frequency is 4.14 eV along b, 3.84 at 21° from the normal to the ab plane and 3.05 along [10−1], with a root mean square of 3.71. On their own k-mesh, these sums have 0.32 states per eV and atom at the Fermi level.", "The resistivity times λ is 19.4 × 10⁻¹⁶ Ω m² along b, 21.9 at 27° from the normal to the ab plane and 31.9 at 6° from [10−1], with a harmonic mean of 23.3."]}, "run_times": {"this_property": ["r²SCAN single point with band energies, 11 runs (12 atoms, 160 k-points): from 8 s (bands at 86 k-points) to 72 s (bands at 1,507 k-points) on 16 vCPUs (AMD EPYC), summing to 6.3 min.", "BoltzTraP2, band interpolation and Boltzmann transport, 4 runs (12 atoms, 5 bands): from 5 s (86 irreducible k-points) to 11 s (1,513 irreducible k-points) on 4 vCPUs (Intel Xeon), summing to 28 s.", "BoltzTraP2, band interpolation and Boltzmann transport (12 atoms, 5 bands, 4,521 irreducible k-points): 59 s on 32 vCPUs (AMD EPYC).", "Together these used 2.2 vCPU-hours."]}}